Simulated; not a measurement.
{"formula": "ZnNiTe", "space_group": "R3m", "property": "optical response and colour of a metal", "method": {"name": "r²SCAN+rVV10", "program": "dft", "known_error": "In our tests on 21 metals, its reflectance near 633 nm missed the measured one by 4 percentage points in the median, but by 19 to 28 in copper, TiN and AuAl₂, and in an earlier test by 38 in VN."}, "notes": ["The spectrum is that of independent particles, without local fields or spin–orbit coupling. The free electrons' damping isn't calculated, but taken as 0.1 eV. The transitions between bands are smeared by 0.1 eV, and their lifetimes, which would smooth peaks and dips, are left out.", "A reflectance is a flat surface's at normal incidence, and the colour is that of its mirror reflection in daylight. They and ε are means over polarisations. The film is free-standing and has that mean ε, and the sunlight is AM1.5G. The sphere is far smaller than the wavelength, and a value for a range is a mean over photon energy. The dip is the lowest clear local minimum from 390 to 750 nm, and its place is only rough.", "Local fields would change ε most for light polarised perpendicular to its layers.", "The lowest plasmon is taken as the first energy at which ε₁ rises through zero with an ε₂ under 2, or under 5 if that zero is sharp. The strongest peak of energy loss can lie far higher."], "structure": {"cell": {"a": 4.043, "c": 24.658}, "sites": [["Zn", "3a", 0, 0, 0], ["Zn", "3a", 0, 0, 0.2701], ["Ni", "3a", 0, 0, 0.372], ["Ni", "3a", 0, 0, 0.6487], ["Te", "3a", 0, 0, 0.5471], ["Te", "3a", 0, 0, 0.7499]], "relaxed_in": "r²SCAN+rVV10", "starting_structure": "a calculated one from the Alexandria database"}, "values": {"unscreened_plasma_energy_of_free_electrons_eV": 3.79, "least_unscreened_plasma_energy_over_polarisations_eV": 1.43, "polarisation_of_plasmon_and_onset": "across c", "lowest_plasmon_eV": 1.33, "interband_onset_eV": null, "width_of_clear_window_above_plasmon_eV": 0.0, "reflectance_percent": {"450 nm": 30, "550 nm": 44, "633 nm": 49, "650 nm": 50}, "permittivity_at_633_nm": {"ε1": 0.42, "ε2": 13}, "dip_in_reflectance": {"wavelength_nm": 410, "reflectance_percent": 27}, "interband_ε2": {"0.5 eV": 21, "0.75 eV": 22, "1 eV": 7.8, "1.25 eV": 4.3, "1.5 eV": 9.4, "2 eV": 13, "3 eV": 6.2, "5 eV": 8.6}, "colour_CIELAB": {"L*": 72, "a*": -1, "b*": 17, "C*": 17}, "sunlight_absorbed_by_an_opaque_piece_percent": 53, "daylight_through_a_10_nm_film_percent": 41, "width_of_hyperbolic_range_eV": 0.27, "absorption_of_a_small_sphere_in_water_um2_per_um3": {"400 to 700 nm": 21, "700 to 1350 nm": 7.6}, "mean_interband_ε2_from_800_to_2500_nm": 12}, "ground_state": {"method": "r²SCAN+rVV10", "program": "dft", "energy_above_hull_meV_per_atom": 73, "magnetic_order": "none"}, "notes_on_the_results": {"notes": ["The free electrons' plasma energy is 3.79 eV (4.5 across c and 1.4 along c). The plasmon is given for light polarised across c, where the crystal conducts best. With the transitions between bands, the lowest plasmon lies at 1.33 eV, where that polarisation's ε₁ rises through zero and ε₂, with the free electrons' part, is 4.6. With such a loss a zero counts only if its width is under a fifth of its energy, and this one's width is 0.16 eV, which depends on the assumed damping. By axis, the lowest plasmons are: 1.33 eV across c and none under 8 eV (a zero at 0.26 eV is too damped) along c.", "Up to 8 eV, the mean ε₂ of the transitions between bands has local peaks of 20 at 1.7 eV and 11 at 4.4 eV. For light polarised across c, the ε₂ of the transitions between bands is already over 1 at 0.3 eV, the lowest energy that is looked at, so no onset is given. It is over 1 at the plasmon, so no clear window, in which it would stay under 1, opens there.", "At 633 nm, by axis, ε is −3.2 + 13i across c and 7.7 + 14i along c. Depending on the polarisation, it reflects 52% across c and 43% along c, a contrast of 10 points by the unrounded values.", "Between 0.5 and 5 eV, a small sphere of it in water absorbs with its most prominent peak at 1.28 eV, where its cross-section for each volume is 19 μm² per μm³ and ε is −2.7 + 4.8i for the polarisation that absorbs most. By 5 eV that cross-section has risen further, to 48. The sphere's plasmon needs ε₁ near −3.5 and a small ε₂.", "From 0.96 eV to 1.23 eV the crystal is hyperbolic: ε₁ is negative for one polarisation and positive for another, and in both larger in size than ε₂. The loss matters least at 1.05 eV, where ε is −15 + 9.2i across c and 9.6 + 5.8i along c. Its lower end is set by the positive ε₁, and just beyond it ε is 6.7 + 7.0i along c. Its upper end is set by the negative ε₁, and just beyond it ε is −4.9 + 5.2i across c."]}, "run_times": {"this_property": ["r²SCAN+rVV10 single point with independent-particle optics (6 atoms, 578 k-points, 289-point k-mesh for the optics, 92 bands, k·p interpolation between the k-points): 54 s on 4 vCPUs (Intel Xeon)."]}}